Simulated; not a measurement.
{"formula": "BaGeTeO6", "space_group": "P-6c2", "property": "point defect", "of": {"defect": "Ge on Te's site"}, "method": {"name": "DD-RSH-CAM supercell at one k-point, with the atoms held where r²SCAN left them after a search in PBEsol, and corrected for its size", "program": "VASP 6.6.1, with our DFT code for the band gap and the permittivities, and pydefect 0.10.1 for the correction", "known_error": "This sort of defect wasn't checked systematically, but donors' levels deeper than 0.1 eV were 0.4 eV from measured ones on average, and anion vacancies' 0.2 eV."}, "notes": ["Charges from +2 to −2 were calculated, in a supercell of 72 atoms whose images lie 10.2 Å apart. There, at one mean-value k-point, away from Γ, VASP relaxed 20 defect structures with PBEsol, and then, with r²SCAN, the best at each charge that the defect held. A relaxation stops, often at its first step in the second functional, once it is predicted to gain under 4 meV more in the first or 8 meV in the second, and that gain is counted. One that runs out of steps may have up to 50 meV left. The size correction (after Kumagai and Oba) uses a static permittivity of 7.7 to 9.7 by axis.", "Only the nearest neighbours are listed, so longer bonds may be left out.", "In our tests on nine oxides of Zn, Cd or main-group metals, DD-RSH-CAM's gap was always wider than the measured one, by 0.7 eV on average. So this gap may be too wide, and levels may lie nearer one edge or both than is given.", "The remaining notes are on the crystal's structure and ground state.", "The gap in r²SCAN is typically 20 to 30% too narrow, by our tests."], "caution": "Some of these results are doubtful; see the notes after them.", "structure": {"cell": {"a": 5.109, "c": 11.669}, "sites": [["Ba", "2b", 0, 0, 0.25], ["Ge", "2c", "1/3", "2/3", 0], ["Te", "2e", "2/3", "1/3", 0], ["O", "12l", 0.0039, 0.3885, 0.093]], "relaxed_in": "r²SCAN", "starting_structure": "a calculated one from the Open Quantum Materials Database"}, "values": {"host_band_gap_eV": 6.97, "stable_charges": [1, -1, -2], "transition_levels": [{"charges": "+1/-1", "above_valence_band_eV": 2.8, "below_conduction_band_eV": 4.18}, {"charges": "-1/-2", "above_valence_band_eV": 4.0, "below_conduction_band_eV": 2.98}]}, "ground_state": {"method": "r²SCAN", "program": "our DFT code", "energy_above_hull_meV_per_atom": 0, "magnetic_order": "none"}, "notes_on_the_results": {"notes": ["VASP then ran DD-RSH-CAM on five of the defect's structures and on the perfect cell, with the atoms held. Those are the states that were stable in r²SCAN or might become so, and the hybrid hasn't tested any other charge. The valence-band top is the perfect cell's highest level, moved by r²SCAN's step from its k-point to the true top, and the gap of 7.0 eV is DD-RSH-CAM's by our DFT code. These values leave out spin–orbit coupling, which hardly changes the ground state's gap. DD-RSH-CAM's share of exact exchange falls from 100% at short range to 31% at long range, which is the inverse of the crystal's electronic permittivity, and is half way between at 0.3 Å.", "As the Fermi level rises through the gap, the defect's charge goes from +1 to −1, then −2. (+1/−1) lies 2.80 eV above the valence-band top and 4.18 eV below the conduction-band bottom. It takes more than one electron at once (negative U), and there the charge 0 lies 1.30 eV higher. (−1/−2) lies 4.00 eV above the valence-band top and 2.98 eV below the conduction-band bottom.", "Counting from the valence-band top, the study from r²SCAN's energies, in HSE06's gap of 4.9 eV, has (+1/−1) unsettled at 1.13 eV; (−1/−2) at 2.88 eV. That puts (−1/−2) 2.07 eV below HSE06's conduction-band bottom. That study's energy at a charge of −1 isn't plain r²SCAN's, whose self-interaction tends to spread a carrier. The trapped hole's energy is taken from its orbital, as calculated in the same structure without that carrier.", "At a charge of −2, it has 6 O at 1.91 Å, where Te had 6 O at 1.93 Å. At a charge of −1, with one unpaired electron and 89% of the atoms' spin on two O, it has 6 O at 1.87 to 1.95 Å, where Te had 6 O at 1.93 Å. At a charge of +1, with one unpaired electron and 56% of the atoms' spin on one O, it has 5 O at 1.78 to 1.91 Å, where Te had 6 O at 1.93 Å (of which 1 O is now 2.54 Å away), and lies 0.7 Å off the site, and one O atom has moved 0.9 Å towards the defect's site, and two O have formed a bond of 1.40 Å.", "At a charge of +1, DD-RSH-CAM leaves a force of 1.8 eV/Å, net of any in the perfect cell, on an atom, so that state might gain up to some tenths of an eV by relaxing. With self-interaction taken out, the study in r²SCAN traps a hole 2.88 eV from the valence-band top, at a charge of −1. Methods can differ by half an eV or more on such a carrier, even on one structure."]}, "run_times": {"this_property": ["Our DFT code, r²SCAN DFPT permittivity and Born charges with their ground state (18 atoms, 50 k-points, further k-points of its own for the field's response): 37 s on 4 vCPUs (Intel Xeon 6975P-C).", "Our DFT code, RPA@r²SCAN dielectric matrix at one q-point with its ground state (18 atoms, 4 k-points, 1,101 empty bands, 150 eV screening cutoff): 24 s on 16 vCPUs (AMD EPYC).", "Our DFT code, DD-RSH-CAM single point (18 atoms, 32 k-points): 35 s on 16 vCPUs (AMD EPYC).", "Our DFT code, DD-RSH-CAM's screened stand-in single point with band energies (18 atoms, 32 k-points, bands at 1 k-point): 54 s on 16 vCPUs (AMD EPYC).", "Our DFT code, r²SCAN single point (18 atoms, 50 k-points): 15 s on 4 vCPUs (AMD EPYC).", "Our DFT code, HSE06 single point with band energies (18 atoms, 32 k-points, bands at 1 k-point): 45 s on 16 vCPUs (AMD EPYC).", "Our DFT code, r²SCAN single point with band energies (18 atoms, 108 k-points, bands at 4 k-points): 20 s on 4 vCPUs (AMD EPYC).", "Our DFT code, r²SCAN DFPT Γ-point phonons, permittivity and Born charges with their ground state (18 atoms, 50 k-points, further k-points of its own for the field's response): 74 s on 16 vCPUs (Intel Xeon).", "pydefect, finite-size charge corrections, 31 runs: 2 to 5 s each on 4 vCPUs, summing to 78 s.", "Its runs, timed or not, include those on the perfect crystal, and the semilocal search for the defect's structures."]}}